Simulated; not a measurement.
{"formula": "KZn(BH4)Cl2", "space_group": "P2_1/m", "property": "point defect", "of": {"defect": "H vacancy", "site_is_one_of": [["H", "2e", 0.6386, 0.25, 0.0247], ["H", "2e", 0.9125, 0.25, 0.9356], ["H", "4f", 0.3414, 0.5761, 0.1722]]}, "method": {"name": "r²SCAN supercell at one k-point, searched from several starting structures in PBEsol, corrected for its size, and set against HSE06's band edges", "program": "VASP 6.6.1, with our DFT code for the band edges and the permittivity, and pydefect 0.10.1 for the correction", "known_error": "Seven anion vacancies' levels were 0.6 eV from measured ones on average; formation energies were 0.5 eV off for Schottky and Frenkel pairs, nearly all in halides, and a like calculation of neutral oxygen vacancies was 0.8 eV off."}, "notes": ["The remaining notes are on the crystal's structure and ground state.", "The gap in r²SCAN is typically 20 to 30% too narrow, by our tests."], "caution": "Some of these results are doubtful; see the notes after them.", "structure": {"cell": {"a": 6.414, "b": 6.007, "c": 8.331, "beta": 103.99}, "sites": [["K", "2e", 0.0031, 0.25, 0.2756], ["Zn", "2e", 0.4917, 0.25, 0.6681], ["B", "2e", 0.7196, 0.25, 0.9087], ["H", "2e", 0.6386, 0.25, 0.0247], ["H", "2e", 0.9125, 0.25, 0.9356], ["H", "4f", 0.3414, 0.5761, 0.1722], ["Cl", "2e", 0.1441, 0.25, 0.6645], ["Cl", "2e", 0.5571, 0.25, 0.4162]], "relaxed_in": "r²SCAN", "starting_structure": "a calculated one from the Materials Project"}, "values": {"stable_charges": null, "transition_levels": null, "formation_energy_with_fermi_level_at_valence_band_top_eV": null, "formation_energy_with_fermi_level_in_mid_gap_eV": null}, "ground_state": {"method": "r²SCAN", "program": "our DFT code", "energy_above_hull_meV_per_atom": 25, "magnetic_order": "none"}, "notes_on_the_results": {"notes": ["By its imaginary polar vibration the perfect crystal would distort at 0 K, and these numbers are for the undistorted form.", "Charges from +1 to −1 were calculated, in a supercell of 72 atoms whose images lie 11.0 Å apart. There, at one mean-value k-point, away from Γ, VASP relaxed four defect structures with PBEsol, and then, with r²SCAN, the best at each charge that the defect held. A relaxation stops, often at its first step in the second functional, once it is predicted to gain under 4 meV more in the first or 8 meV in the second, and that gain is counted. One that runs out of steps may have up to 50 meV left. The size correction (after Kumagai and Oba) uses a static permittivity taken as 4 to 95 by axis. In our DFT code's perturbation theory with r²SCAN a polar vibration is imaginary, at 69i cm⁻¹, so the crystal has no static permittivity of its own, and that vibration is taken as real and very soft.", "The band edges are HSE06's, by our DFT code, 6.5 eV apart. Aligned by the mean electrostatic potential, HSE06's valence-band top lies 0.56 eV below r²SCAN's, and its conduction-band bottom 0.21 eV above r²SCAN's, whose gap is 5.71 eV with the supercell's settings. Unless it is said below, a deep level stays put while those edges move, so its depth changes by that edge's shift.", "The defect's levels aren't settled, since at a charge of +1 and −1 the whole cell rearranged. Started from the same rearrangement, the perfect supercell falls by 0.49 eV in PBEsol, so at the search's rough settings the crystal itself isn't stable.", "These further numbers aren't settled. States at a charge of +1 and −1 aren't counted, since the whole cell rearranged. If they are counted, then by r²SCAN's own states, at +1 and −1, (+1/−1) lies 2.86 eV below the conduction-band bottom. A rearranged cell's energy may include the 0.49 eV that the perfect supercell gains too. The formation energy in mid-gap is then 0.43 eV, under the conditions of growth that favour the defect most."]}, "run_times": {"this_property": ["Our DFT code, r²SCAN single point (18 atoms, 36 k-points): 6 s on 4 vCPUs (AMD EPYC).", "Our DFT code, HSE06 single point with band energies (18 atoms, 18 k-points, bands at 1 k-point): 37 s on 16 vCPUs (Intel Xeon).", "Our DFT code, r²SCAN single point with band energies (18 atoms, 80 k-points, bands at 4 k-points): 19 s on 4 vCPUs (Intel Xeon).", "Our DFT code, r²SCAN DFPT Γ-point phonons, permittivity and Born charges with their ground state (18 atoms, 36 k-points, further k-points of its own for the field's response): 24 s on 16 vCPUs (AMD EPYC).", "pydefect, finite-size charge corrections, 4 runs: 2 to 3 s each on 4 vCPUs (Intel Xeon), summing to 11 s.", "Its runs, timed or not, include those on the perfect crystal, and any on an element, but not those behind its hull of competing phases."]}}